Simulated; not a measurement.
{"formula": "YMgPtAu", "space_group": "F-43m", "property": "plasma frequency and Fermi velocity", "method": {"name": "r²SCAN", "program": "The DFT code and BoltzTraP2 26.3.1", "known_error": "In our tests on 28 metals, its plasma frequencies missed the measured ones by 13% in the median and were mostly too high, most of all in the magnets Fe and FeSn, at 1.7 and 2.6 times the measured."}, "notes": ["BoltzTraP2 interpolated the bands from 220 irreducible k-points. The sums over the Fermi surface are at 300 K, without spin–orbit coupling. The plasma frequency is Drude's, unscreened. All electrons are taken to have one mean free path λ, which isn't calculated. Correlations that make electrons heavier are left out."], "values": {"plasma_frequency_eV": 7.02, "rms_fermi_velocity_1e5_m_per_s": 8.48, "resistivity_times_mean_free_path_1e-16_ohm_m2": 8.91}, "structure": {"cell": {"a": 6.794}, "sites": [["Y", "4a", 0, 0, 0], ["Mg", "4b", 0.5, 0.5, 0.5], ["Pt", "4c", 0.25, 0.25, 0.25], ["Au", "4d", 0.75, 0.75, 0.75]], "relaxed_in": "r²SCAN", "starting_structure": "a calculated one from the Alexandria database"}, "ground_state": {"method": "r²SCAN", "program": "dft", "energy_above_hull_meV_per_atom": 56, "magnetic_order": "none"}, "notes_on_the_results": {"notes": ["On their own k-mesh, these sums have 0.51 states per eV and atom at the Fermi level."]}, "run_times": {"this_property": ["r²SCAN single point with band energies, 5 runs (4 atoms, 8×8×8 k-mesh): from 9 s (bands at 45 k-points) to 25 s (bands at 320 k-points) on 4 vCPUs (AMD EPYC), summing to 79 s.", "BoltzTraP2, band interpolation and Boltzmann transport, 3 runs (4 atoms, 4 bands): from 10 s (220 irreducible k-points) to 13 s (45 irreducible k-points) on 4 vCPUs (AMD EPYC), summing to 34 s.", "Together these used 7.5 vCPU-minutes."]}}